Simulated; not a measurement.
{"formula": "AlAs", "space_group": "F-43m", "property": "a dopant's or impurity's charge states, levels and formation energy", "of": {"defect": "Sn on Al's site"}, "series": ["Guests on Al's site in AlAs (F-43m)", "Sn on Al's site in different crystals"], "results": {"r²SCAN": {"method": {"name": "r²SCAN supercell at one k-point, searched from several starting structures in PBEsol, corrected for its size, and set against HSE06's band edges, with the energies of the states that are stable or nearly so from a larger supercell of 128 atoms", "program": "VASP 6.6.1 for the supercells and the alignment of the band edges, and our DFT code for the host's permittivities, gap in HSE06 and competing phases, with our own scripts for the search, the relaxations and the size correction", "known_error": "As it's run here, 16 levels of single donors were 0.12 eV from measured ones on average, or 39% of their mean depth. It gave no value for 4 more, which may be the harder ones. The tests of the method as it's run here weren't blind: the calculation, and our rules for which values count, were refined after results on those cases had been seen, though nothing was fitted to them. With earlier builds and no larger supercell, a blind test missed our pass mark on 20 donors, whose depths were 0.15 eV from measured ones on average (75% of the mean depth). Formation energies were checked only for 8 interstitial 3d metals in Si, and were 0.43 eV (16%) from measured ones on average, and mostly too low.", "formation_energies": "They are VASP's, all shifted by under 0.01 eV, which is our DFT code's difference from it on single points at a charge of +1, each with its own elements. That is because VASP's PAW files here are lighter."}, "values": {"host_band_gap_in_HSE06_eV": 2.09, "stable_charges": [1, 0], "further_charges_may_be_stable": true, "transition_levels": [{"charges": "+1/0", "above_valence_band_eV": null, "below_conduction_band_eV": null}], "formation_energy_with_fermi_level_at_valence_band_top_eV": {"+1": -0.89, "0": null, "-1": 3.39}, "formation_energy_with_fermi_level_in_mid_gap_eV": 0.16, "growth_for_these_energies": {"favours_the_defect": "most", "chemical_potentials_from_elements_at_0_K_eV": {"Sn": -0.14, "Al": -1.24}, "in_equilibrium_with": ["solid SnAs (structure by analogy)"]}, "unpaired_electrons": {"+1": 0, "0": 1}}, "bader_charges": {"method": "Bader's partition of r²SCAN's density in our DFT code, on VASP's structures and spins, in units of e. They are usually much smaller than formal charges.", "by_the_cell's_charge": {"+1": {"guest": 0.87, "atom_that_it_replaces": 2.11, "nearest_neighbours": [{"element": "As", "count": 4, "mean_charge": -1.66, "in_the_perfect_crystal": -2.11}]}}}, "second_code": {"method": "Our DFT code repeated the stable states in r²SCAN as single points on VASP's structures and spins, with its own PAW files and its own energies of the elements. It then searched each for a lower electronic state, with the spin free and the atoms held. The structures, the band edges, any change in a larger supercell and any hydrogen-like estimate are taken from the first calculation, so those aren't checked. For a localised carrier only the closed shell at its structure was repeated, since its energy is taken from that.", "formation_energy_from_the_elements_in_mid_gap": {"VASP_eV": 1.26, "dft_eV": 1.26, "difference_as_percent": 0.2}, "search_by_charge": {"+1": "It found no state more than 0.05 eV lower."}}}, "HSE06": {"method": {"name": "HSE06 supercell at one k-point, with the atoms relaxed from where r²SCAN left them after a search in PBEsol, and corrected for its size, with r²SCAN's changes of energy in a larger supercell of 128 atoms", "program": "Our DFT code, after the semilocal runs in VASP 6.6.1, with our own scripts for the search, the relaxations and the size correction", "known_error": "As it's run here, 19 levels of single donors were 0.10 eV from measured ones on average, or 32% of their mean depth. It gave no value for 1 more, which may be the harder ones. The tests of the method as it's run here weren't blind: the calculation, and our rules for which values count, were refined after results on those cases had been seen, though nothing was fitted to them. With an earlier build of VASP, no larger supercell and the atoms held, a blind test missed our pass mark on 20 donors, whose depths were 0.13 eV from measured ones on average (59% of the mean depth)."}, "values": {"host_band_gap_eV": 2.09, "stable_charges": [1, 0], "further_charges_may_be_stable": true, "transition_levels": [{"charges": "+1/0", "rests_on": "a hydrogen-like model with r²SCAN's band mass", "above_valence_band_eV": 2.05, "below_conduction_band_eV": 0.04, "kind": "shallow donor"}]}}, "DD-RSH-CAM": {"method": {"name": "DD-RSH-CAM supercell at one k-point, with the atoms relaxed from where r²SCAN left them after a search in PBEsol, and corrected for its size, with r²SCAN's changes of energy in a larger supercell of 128 atoms", "program": "Our DFT code, after the semilocal runs in VASP 6.6.1, with our own scripts for the search, the relaxations and the size correction", "known_error": "As it's run here, 20 levels of single donors were 0.15 eV from measured ones on average, or 50% of their mean depth, and mostly too deep. The tests of the method as it's run here weren't blind: the calculation, and our rules for which values count, were refined after results on those cases had been seen, though nothing was fitted to them. With an earlier build of VASP, no larger supercell and the atoms held, a blind test missed our pass mark on 17 donors, whose depths were 0.19 eV from measured ones on average (79% of the mean depth)."}, "values": {"host_band_gap_eV": 2.23, "stable_charges": [1, 0, -1], "further_charges_may_be_stable": true, "transition_levels": [{"charges": "+1/0", "rests_on": "a hydrogen-like model with r²SCAN's band mass", "above_valence_band_eV": 2.19, "below_conduction_band_eV": 0.04, "kind": "shallow donor"}, {"charges": "0/-1", "above_valence_band_eV": 2.22, "below_conduction_band_eV": 0.02}]}}}, "formation_energy_from_the_elements_in_mid_gap": {"about": "The guest comes from its element at 0 K, and any atom that it replaces returns to its own, so no compound limits their chemical potentials. The Fermi level is in the middle of HSE06's gap, and each method has its own lowest charge there. The elements have r²SCAN's structures and magnetic orders in each method, but for weak moments and moves worth under 0.05 eV, and any change that r²SCAN found in a larger supercell is added in each. Unless it's noted otherwise, the r²SCAN and rev-vdW-DF2 values are VASP's, shifted by our DFT code's difference from it on single points in r²SCAN. The HSE06 value comes from the same code and supercells as its levels, with no dispersion forces. The rev-vdW-DF2 value comes from single points in VASP on r²SCAN's structures and spins, at each charge within 0.5 eV of the lowest in r²SCAN. HSE06's and rev-vdW-DF2's formation energies haven't been checked against measurements.", "r²SCAN": {"program": "VASP, shifted towards our DFT code", "charge": 1, "energy_eV": 1.26}, "HSE06": {"program": "our DFT code", "charge": 1, "energy_eV": 1.25, "by_charge_with_fermi_level_at_valence_band_top_eV": {"+1": 0.21}}, "rev-vdW-DF2": {"program": "VASP, shifted towards our DFT code", "charge": 1, "energy_eV": 1.23}, "agreement": {"on_the_sign": "they agree", "spread_eV": 0.03, "spread_as_percent_of_the_mean_size": 2}}, "explaining_quantities": {"about": "These are for the first supercell, and the charges that came out stable, except those whose energy is only an estimate. Each functional relaxes from the last one's structure, and stops once it's predicted to gain under 8 meV more (16 in r²SCAN, after its first step), so distances may be a few hundredths of an Å off its own minimum, or still the last one's. One k-point can split bonds that should be equal, by as much as 6% for a soft centre in a narrow gap, and so a splitting of that size doesn't show a real distortion. A guest's move off its site may be false too. Orbitals are Kohn–Sham ones at the supercell's one k-point, which misses the band edges, and count from that functional's own valence-band top with no correction for the cell's charge, so they aren't transition levels. The nearest atoms needn't all be bonded.", "host_band_edges_on_r²SCAN's_structure_with_the_mean_potentials_aligned": {"r²SCAN": {"valence_band_top_eV": 0.0, "conduction_band_bottom_eV": 1.81}, "HSE06": {"valence_band_top_eV": -0.24, "conduction_band_bottom_eV": 1.85}}, "host_static_permittivity_in_r²SCAN_principal_values": [10.2, 10.2, 10.2], "r²SCAN": {"moments_and_shares": "within VASP's atomic spheres", "nearest_atoms_of_the_replaced_atom_Å": {"As": [2.46, 2.46, 2.46, 2.46]}, "by_charge": {"+1": {"no_atom_moved_in_this_functional": true, "nearest_atoms_Å": {"As": [2.6, 2.6, 2.61, 2.61]}, "guest_off_its_site_Å": 0.06, "largest_move_of_a_host_atom_Å": 0.19, "the_cell's_moment_μB": 0, "highest_filled_orbital": {"eV": -0.13, "percent_on_the_guest": 1}, "lowest_empty_orbital": {"eV": 2.11, "percent_on_the_guest": 32}}, "0": {"is_settled": false, "nearest_atoms_Å": {"As": [2.64, 2.65, 2.66, 2.66]}, "guest_off_its_site_Å": 0.17, "largest_move_of_a_host_atom_Å": 0.27, "percent_of_the_trapped_carrier_on_the_guest": 34}}}, "HSE06": {"moments_and_shares": "Hirshfeld's and Voronoi's, in our DFT code", "nearest_atoms_of_the_replaced_atom_Å": {"As": [2.46, 2.46, 2.46, 2.46]}, "by_charge": {"+1": {"nearest_atoms_Å": {"As": [2.58, 2.58, 2.59, 2.59]}, "guest_off_its_site_Å": 0.04, "largest_move_of_a_host_atom_Å": 0.16, "the_cell's_moment_μB": 0, "highest_filled_orbital": {"eV": -0.19, "percent_on_the_guest": 1}, "lowest_empty_orbital": {"eV": 2.5}}}}, "DD-RSH-CAM": {"moments_and_shares": "Hirshfeld's and Voronoi's, in our DFT code", "nearest_atoms_of_the_replaced_atom_Å": {"As": [2.46, 2.46, 2.46, 2.46]}, "by_charge": {"+1": {"nearest_atoms_Å": {"As": [2.58, 2.59, 2.59, 2.59]}, "guest_off_its_site_Å": 0.04, "largest_move_of_a_host_atom_Å": 0.17, "the_cell's_moment_μB": 0, "highest_filled_orbital": {"eV": -0.19, "percent_on_the_guest": 1}, "lowest_empty_orbital": {"eV": 2.65, "percent_on_the_guest": 9}}, "-1": {"nearest_atoms_Å": {"As": [2.63, 2.63, 2.63, 3.2], "Al": [3.2, 3.2, 3.23]}, "guest_off_its_site_Å": 1.14, "largest_move_of_a_host_atom_Å": 0.4, "the_cell's_moment_μB": 0, "highest_filled_orbital": {"eV": 1.17, "percent_on_the_guest": 22}, "lowest_empty_orbital": {"eV": 2.81, "percent_on_the_guest": 2}}}}}, "structure": {"host": {"relaxed_in": "r²SCAN", "relaxed_by": "our DFT code", "cell": {"a": 5.679}, "sites": [["Al", "4a", 0, 0, 0], ["As", "4c", 0.25, 0.25, 0.25]], "starting_structure": "a measured one from the Crystallography Open Database"}, "defect_in_r²SCAN": {"supercell_vectors_Å": [[-8.518, 0.0, 8.518], [0.0, 8.518, 8.518], [-8.518, 8.518, 0.0]], "the_16_nearest_atoms_from_the_guest_by_charge_Å": {"+1": [["As", -1.47, -1.55, 1.49], ["As", 1.49, -1.55, -1.47], ["As", 1.53, 1.45, 1.53], ["As", -1.52, 1.46, -1.53], ["Al", -2.87, 2.82, 0.03], ["Al", 0.03, 2.82, -2.87], ["Al", 2.88, 2.82, -0.01], ["Al", -0.01, 2.82, 2.89], ["Al", -2.85, -0.03, 2.87], ["Al", 2.87, -0.03, -2.85], ["Al", -2.87, -0.1, -2.87], ["Al", -2.85, -2.92, -0.03], ["Al", -0.03, -2.92, -2.85], ["Al", 2.89, -0.1, 2.89], ["Al", 2.87, -2.92, 0.05], ["Al", 0.05, -2.92, 2.87]], "0, not settled": [["As", 1.45, 1.67, 1.44], ["As", -1.68, -1.4, 1.5], ["As", 1.51, -1.39, -1.69], ["As", -1.51, 1.57, -1.53], ["Al", -0.1, -2.73, 2.79], ["Al", 2.8, -2.74, -0.11], ["Al", 2.79, 0.12, 2.78], ["Al", -2.96, -2.74, -0.07], ["Al", -0.06, -2.74, -2.96], ["Al", -0.09, 2.99, 2.77], ["Al", -2.97, 0.14, 2.8], ["Al", 2.79, 2.99, -0.1], ["Al", 2.82, 0.14, -2.98], ["Al", -2.91, 0.1, -2.91], ["Al", -2.9, 2.95, -0.06], ["Al", -0.05, 2.96, -2.91]]}}}, "notes": {"on all the methods": ["Charges from +1 to −1 were calculated, in a supercell of 54 atoms whose images lie 12.0 Å apart. There, at one mean-value k-point, away from Γ, VASP relaxed 33 defect structures with PBEsol, and then, with r²SCAN, the best at each charge that the defect held. A relaxation stops, often at its first step in the second functional, once it is predicted to gain under 4 meV more in the first or 8 meV in the second (16 after its first step), and that gain is counted. One that runs out of steps may have up to 50 meV left. The size correction (after Kumagai and Oba) uses a static permittivity of 10.3. Of the structures in PBEsol, 20 began from random distortions, at charges of +1, 0 and −1. Where PBEsol left other forms near the best there, the lowest few were relaxed in r²SCAN too. Last, two in PBEsol began from the best structure of a nearby charge. That stage found no clearly lower state that is counted.", "Only the nearest neighbours are listed, so longer bonds may be left out.", "Every value leaves out spin–orbit coupling, which in r²SCAN narrows the host's gap by 0.09 eV (5%).", "The host was relaxed with its symmetry kept. On a coarser k-mesh that both codes took, VASP's gap with the supercell's PAW files differs from our DFT code's in HSE06 by +0.011 eV (+0.5%), and in DD-RSH-CAM by +0.055 eV (+2.5%). The conduction-band bottom is set by our DFT code's gap, so depths below it from VASP's cells would change by as much against VASP's own.", "DD-RSH-CAM's share of exact exchange comes from the electronic permittivity in r²SCAN, and wasn't made self-consistent. Fitted to the screening in the random-phase approximation on r²SCAN's bands, its inverse range is 1.19 Å⁻¹.", "The search can still miss a lower structure. In 91 settled defects of a random sample, twelve further random starting structures at each charge that they held lowered the least energy at some Fermi level by over 0.1 eV in 11, in r²SCAN's first supercell. The median of those falls was 0.4 eV (17% of the gap), and the largest 1.9 eV. Counting unstable charges too, 27 of 424 states fell by over 0.1 eV. This record's values include no such further random structures.", "To scale any error here, 0.1 eV is 4.8% of this crystal's gap in HSE06. The tests and other runs of ours that the methods' notes cite mostly used earlier builds of the programs."], "on r²SCAN": ["Aligned by the mean electrostatic potential, HSE06's valence-band top lies 0.24 eV below r²SCAN's, and its conduction-band bottom 0.05 eV above r²SCAN's, whose gap is 1.81 eV with the supercell's settings. Unless it is said below, a deep level stays put while those edges move, so its depth changes by that edge's shift.", "With r²SCAN, VASP also relaxed the states that are stable or nearly so in a larger supercell, of 128 atoms whose images lie 16.1 Å apart, and corrected them likewise. That changed their energies by −0.01 eV at +1, −0.03 eV at 0 and 0.00 eV at 0 with the electron trapped. The results include those changes, while the structures and the relaxation that follows a capture are the first cell's. Any other charge takes the change of the nearest one that was repeated without a trapped carrier. Counting from the valence-band top, the first cell alone gave (+1/0) at 1.83 eV. Not all of that is settled.", "It isn't known whether the defect can turn negative.", "At a charge of +1, it has 4 As at 2.60 Å, where Al had 4 As at 2.46 Å. At a charge of 0 the defect has the localised electron. 34% of its orbital is on one Sn, with 44% in all on three As nearby. The Sn's 4 bonds to As, of 2.60 Å, lengthen by 0.05 Å. The Sn moves 0.19 Å relative to those neighbours.", "At a charge of −1 it or the atoms near it can rearrange, but the best such structure that was found misses being stable by 0.34 eV where it comes nearest: it has 3 As at 2.64 Å, where Al had 4 As at 2.46 Å (of which 1 As is now 3.24 Å away), and lies 1.1 Å off the site.", "The following capture's numbers are only for information, and aren't settled, since the energy of one of its two charges isn't. At a charge of 0 the defect can capture a hole from the valence-band top, which frees 1.84 eV. The atoms then move, by 3.9 amu^½ Å in mass-weighted distance, and give 0.34 eV to phonons, so the emission peaks at 1.50 eV. Of that relaxation, 0.04 eV is the correction for the cell's size, mostly for the ions' polarisation beyond it. The motion and its forces are only those within the cell. By the forces that set off that motion, the phonons' mean energy is 30 meV, and so the Huang–Rhys factor is 11. That makes the band 0.24 eV wide at half its height in the cold, and 0.33 eV at 300 K. The two states' parabolas cross 1.6 eV up, which is the classical barrier to capture without light. Any error in HSE06's gap passes into these energies.", "At a charge of 0 the electron is loosely trapped. In our tests such ones came out up to 1.1 eV deeper than in HSE06, so that charge's energy and levels aren't settled.", "These numbers aren't settled, and are only for information. With the Fermi level at the valence-band top, the formation energy came out at 0.95 eV at a charge of 0. A localised carrier's energy is from an orbital of the distorted cell without it, and moves with its band edge from r²SCAN to HSE06. Counted from the valence-band top, the runs put the level (+1/0) at 1.84 eV.", "With the Fermi level less than 0.89 eV above the valence-band top its energy is below zero, so it would form until it had pushed the Fermi level back.", "The chemical potentials rest on energies at 0 K in r²SCAN, by our DFT code, of the elements, the host and any competing phases, each relaxed within its symmetry and searched for lower magnetic states in small cells. Those phases were picked from lists of known and predicted crystals by earlier calculations and learned potentials' estimates, so one may have been missed. Unmeasured cells that seem to be only the host with a little of the guest weren't counted.", "The formation energy depends only on the difference between the two chemical potentials, and other pairs may give the same."], "on HSE06": ["Our DFT code then relaxed the perfect cell and four of the defect's structures in HSE06, on the same lattice. The perfect cell's atoms hardly moved. The valence-band top is the perfect cell's highest level, moved by HSE06's step from its k-point to the true top, and the gap of 2.1 eV is HSE06's by our DFT code.", "At each structure's end our DFT code searched for a lower electronic state, with the net spin free. The atoms were held in that search, so it can miss a state that is lower only once they have moved. For the states that count it found none more than 0.03 eV lower.", "With r²SCAN, VASP also relaxed the states that are stable or nearly so in a larger supercell, of 128 atoms whose images lie 16.1 Å apart, and corrected them likewise. That changed their energies by −0.01 eV at +1 and 0.00 eV at 0. HSE06 wasn't run in that cell, and its energies at those charges are given the same changes. Any other charge takes the change of the nearest one that was repeated without a trapped carrier. Where its own electron is spread and not trapped, that state takes the change of the one without it.", "As the Fermi level rises through the gap, the defect's charge goes from +1 to 0. (+1/0) is shallow: no deeper state of its electron was found, and a hydrogen-like model with a calculated band mass of 0.33 free-electron masses binds it by roughly 0.042 eV. No negative state was found to be stable in the gap (but no starting structure put a second electron into the first one's distortion).", "Counting from the valence-band top, the study from r²SCAN's energies, in the same gap, has (+1/0) at 1.84 eV. That study's energy at a charge of 0 isn't plain r²SCAN's, whose self-interaction tends to spread a carrier. The trapped electron's energy is taken from its orbital, as calculated in the same structure without that carrier. Not all of that study's levels are settled.", "At a charge of +1, it has 4 As at 2.59 Å, where Al had 4 As at 2.46 Å.", "At a charge of −1 it can rearrange, but the best such structure that was found misses being stable by 0.10 eV where it comes nearest: it has 3 As at 2.63 Å and 2 Al at 3.20 Å, where Al had 4 As at 2.46 Å (of which 1 As is now 3.21 Å away), and lies 1.1 Å off the site.", "The defect's own relaxation in HSE06 gained 0.01 eV at +1, 0.01 eV at 0 and 0.02 eV at −1.", "A shallow level's depth isn't the hybrid's own, since the model takes the mass and permittivity that the study in r²SCAN used."], "on DD-RSH-CAM": ["Our DFT code then relaxed the perfect cell and four of the defect's structures in DD-RSH-CAM, on the same lattice. The perfect cell's atoms hardly moved. The valence-band top is the perfect cell's highest level, moved by DD-RSH-CAM's step from its k-point to the true top, and the gap of 2.2 eV is DD-RSH-CAM's by our DFT code. DD-RSH-CAM's share of exact exchange falls from 100% at short range to 12% at long range, which is the inverse of the crystal's electronic permittivity, and is half way between at 0.4 Å.", "At each structure's end our DFT code searched for a lower electronic state, with the net spin free. The atoms were held in that search, so it can miss a state that is lower only once they have moved. For the states that count it found none more than 0.03 eV lower.", "With r²SCAN, VASP also relaxed the states that are stable or nearly so in a larger supercell, of 128 atoms whose images lie 16.1 Å apart, and corrected them likewise. That changed their energies by −0.01 eV at +1 and 0.00 eV at 0. DD-RSH-CAM wasn't run in that cell, and its energies at those charges are given the same changes. Any other charge takes the change of the nearest one that was repeated without a trapped carrier. Where its own electron is spread and not trapped, that state takes the change of the one without it.", "As the Fermi level rises through the gap, the defect's charge goes from +1 to 0, then −1. (+1/0) is shallow: no deeper state of its electron was found, and a hydrogen-like model with a calculated band mass of 0.33 free-electron masses binds it by roughly 0.042 eV. (0/−1) lies 2.22 eV above the valence-band top and 0.02 eV below the conduction-band bottom.", "Counting from the valence-band top, the study from r²SCAN's energies, in HSE06's gap of 2.1 eV, has (+1/0) at 1.84 eV. That puts (+1/0) 0.25 eV below HSE06's conduction-band bottom. That study's energy at a charge of 0 isn't plain r²SCAN's, whose self-interaction tends to spread a carrier. The trapped electron's energy is taken from its orbital, as calculated in the same structure without that carrier. Not all of that study's levels are settled.", "At a charge of +1, it has 4 As at 2.59 Å, where Al had 4 As at 2.46 Å. At a charge of −1, it has 4 As at 2.63 to 3.20 Å and 2 Al at 3.20 Å, where Al had 4 As at 2.46 Å, and lies 1.1 Å off the site.", "The defect's own relaxation in DD-RSH-CAM gained 0.00 eV at +1, 0.01 eV at 0 and 0.02 eV at −1.", "No starting structure put a second electron into the first one's distortion, so a state with two may lie lower than any here, which would deepen its level or add one.", "A shallow level's depth isn't the hybrid's own, since the model takes the mass and permittivity that the study in r²SCAN used. The level (0/−1) lies so near the conduction-band bottom that the charge −1 may not be stable."]}, "run_times": ["HSE06 single point, with a search for lower states, in our DFT code (54 atoms): 133 s on 8 vCPUs (AMD EPYC).", "HSE06 relaxation, with a search for lower states, in our DFT code, 5 runs (54 atoms): 56 to 526 s each on 8 vCPUs (AMD EPYC, Intel Xeon).", "HSE06 band edges of the host in our DFT code (2 atoms): 4 s on 16 vCPUs (AMD EPYC).", "DD-RSH-CAM single point, with a search for lower states, in our DFT code (54 atoms): 137 s on 8 vCPUs (AMD EPYC).", "DD-RSH-CAM relaxation, with a search for lower states, in our DFT code, 5 runs (54 atoms): 70 to 722 s each on 8 vCPUs (AMD EPYC, Intel Xeon).", "DD-RSH-CAM band edges of the host in our DFT code (2 atoms): 8 s on 16 vCPUs (AMD EPYC).", "HSE06 single point of a reference in our DFT code, 2 runs (1 to 2 atoms): 11 to 12 s each on 8 vCPUs (AMD EPYC).", "r²SCAN single point, with a search for lower states, in our DFT code, 3 runs (54 atoms): 31 to 70 s each on 8 vCPUs (AMD EPYC, Intel Xeon).", "r²SCAN single point of a reference in our DFT code, 2 runs (1 to 2 atoms): 2 to 3 s each on 8 vCPUs (AMD EPYC)."]}